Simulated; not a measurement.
{"formula": "MoS2", "space_group": "P-6m2", "property": "spin–orbit splittings at the band edges", "method": {"name": "r²SCAN with spin–orbit coupling", "program": "dft", "known_error": "In our tests on 11 semiconductors with no atom heavier than tellurium, r²SCAN's split-off energies were typically 5% under the measured ones (in Carrier and Wei, arXiv:cond-mat/0403409), while its gaps are usually too narrow, and its spin splittings have had only one test against measurement (Sakano et al., arXiv:1205.3005)."}, "notes": ["The bands, and so the gap, were made self-consistent with spin–orbit coupling, with no atom moved.", "Coordinates of k are in the reciprocal axes of the conventional cell.", "The remaining notes are on the crystal's structure and ground state.", "The gap in r²SCAN+rVV10 is typically 20 to 30% too narrow, by our tests."], "structure": {"cell": {"a": 3.172, "c": 19.241}, "sites": [["Mo", "1a", 0, 0, 0], ["Mo", "2h", "1/3", "2/3", 0.3232], ["S", "2g", 0, 0, 0.2423], ["S", "2g", 0, 0, 0.404], ["S", "2h", "1/3", "2/3", 0.0809]], "relaxed_in": "r²SCAN+rVV10", "starting_structure": "a calculated one from the Alexandria database"}, "values": {"r²SCAN_gap_without_the_coupling_eV": 1.13, "r²SCAN_gap_with_the_coupling_eV": 1.12, "valence_top_at": "A", "conduction_bottom_at": "near k = (0.18, 0.17, 0)", "valence_spin_splitting_meV": 0, "valence_spin_splitting_coefficient_α_eV_Å": "under 0.05", "conduction_spin_splitting_meV": 11}, "ground_state": {"method": "r²SCAN+rVV10", "program": "dft", "energy_above_hull_meV_per_atom": 8, "magnetic_order": "none"}, "notes_on_the_results": {"notes": ["Without the coupling, neither edge is a threefold level that lies clear of the other bands, so no split-off energy is given.", "Spins at the valence edge: the band's two branches lie within 1 meV of each other. Near A they have no splitting that is linear in k, or one with a coefficient under 0.05 eV Å.", "Spins at the conduction edge: the band's two branches lie 11 meV apart, with their spins along [0 0 1]. The edge is a valley away from the k-points at which time reversal makes them meet, so it has no linear coefficient.", "The remaining notes are on the crystal's structure and ground state.", "The crystal lies 8 meV per atom above another structure of this formula, a measured one (COD 1531960) in space group P6_3/mmc."]}, "run_times": {"this_property": ["r²SCAN single point, 2 runs (9 atoms): 7 s (98 k-points) and 14 s (288 k-points) on 4 vCPUs (AMD EPYC).", "r²SCAN single point with band energies, 3 runs (9 atoms, 98 k-points): from 8 s (bands at 8 k-points) to 16 s (bands at 67 k-points) on 4 vCPUs (AMD EPYC), summing to 34 s.", "r²SCAN+SOC single point with band energies (9 atoms, 98 k-points, with a search for the band edges over many further k-points): 17 s on 16 vCPUs (AMD EPYC).", "Together these used 8.2 vCPU-minutes."]}}